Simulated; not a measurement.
{"conductor": "Zr (hcp)", "boundary": "(20-21)[1-210] symmetric tilt boundary", "disorientation_deg": 30, "series": ["The resistance of grain boundaries in Zr (hcp): symmetric tilt about [1-210]", "The resistance of grain boundaries in Zr (hcp): twins by 180° about the boundary's normal", "The resistance of the (20-21)[1-210] symmetric tilt boundary in hcp conductors"], "method": "Landauer transmission at zero bias between two semi-infinite perfect crystals, from plane-wave PAW DFT in our DFT code, in r²SCAN, PBEsol and LAK (the meta-GGA of Lebeda, Aschebrock and Kümmel), all on one structure. The junction's potential comes from a slab of 72 atoms, with about 15 Å or more of each crystal, k-points that span 38 Å or more, a Gaussian smearing of 0.1 eV and no search for lower electronic states. Each crystal's potential comes from a bulk run of its own. The plane waves fade out smoothly around 300 eV in r²SCAN, 300 eV in PBEsol and 570 eV in LAK. The conductance per area, G, is averaged over the electrons' energies at 300 K, with the atoms at rest, and is summed over 1,409 inequivalent k-points in r²SCAN, which the program refined. With G₁ and G₂ the perfect crystals' ballistic conductances, the specific resistance is 1/G − (1/G₁ + 1/G₂)/2, a formula that takes the arriving electrons' directions to be randomised. 1 fΩ m² is 10⁻¹⁵ Ω m². In r²SCAN, PBEsol and LAK we left out the program's second self-consistent run, at 300 K and on refined k-points.", "structure_found_by": "The clean boundary is flat, ordered and at 0 K. 2,520 trials on interatomic potentials, ranked by the learned potential PET-MAD, proposed its forms. r²SCAN relaxed the best in a periodic bicrystal, whose boundaries are about 14 Å apart, and this is the lowest that ended soundly, or the simplest that ties with it. It was then set between two perfect crystals at r²SCAN's lattice, which were held at the offset of that bicrystal's grains, and r²SCAN relaxed the 19 Å between them again, in a slab with about 7 Å or more of each.", "tests": "On 15 ordered grain boundaries in 11 conductors, 25 Å of each crystal in the slab changed the resistance by at most 0.5%. Relaxing a region about 10 Å thicker around each of those boundaries changed its resistance by at most 2%. As a second code, SIESTA with TBtrans repeated 200 of our smaller ordered boundaries in PBEsol, on the same structures and by the same formula. Of those, 95 had a guest, and 183 were drawn at random. It gave no result on 2 more. Our DFT code's whole resistance differed from SIESTA's by a median 1.3%, and by at most 20%.", "lab_check": "This method missed its lab check. As a share of what measured polycrystals show for each boundary crossed, which is itself uncertain by up to twofold, the median resistance of clean coincidence boundaries was about 90% in Al, 20% in Cu and 20% in Ni. Against less certain measurements it was about 50% in Au and 80% in Mo. Aluminium's coherent twin resisted 9 times as much as in its one measurement, in each of two programs. Earlier studies by this method missed too, as real boundaries in bulk metals resisted more than the calculated ones.", "results": {"r²SCAN": {"specific_resistance_fOhm_m2": 1.82, "conductance_per_fOhm_m2": 0.2588, "perfect_crystal's_ballistic_conductance_per_fOhm_m2": 0.489, "percent_of_channels_reflected": 47.0, "program's_estimate_of_the_k_sum's_error_in_the_conductance_percent": 0.7}, "PBEsol": {"specific_resistance_fOhm_m2": 1.92, "conductance_per_fOhm_m2": 0.2608, "perfect_crystal's_ballistic_conductance_per_fOhm_m2": 0.522, "percent_of_channels_reflected": 50.0, "program's_estimate_of_the_k_sum's_error_in_the_conductance_percent": 0.7}, "LAK": {"specific_resistance_fOhm_m2": 1.7, "conductance_per_fOhm_m2": 0.2629, "perfect_crystal's_ballistic_conductance_per_fOhm_m2": 0.475, "percent_of_channels_reflected": 44.6, "program's_estimate_of_the_k_sum's_error_in_the_conductance_percent": 0.8}}, "range_across_methods_as_percent_of_their_mean": 12.2, "resistivity_that_one_such_boundary_across_a_line_every_10_nm_would_add_uOhm_cm": {"r²SCAN": 18.2, "PBEsol": 19.2, "LAK": 17.0}, "copper_calculated_likewise": {"boundary": "Σ5 (210)[001] symmetric tilt boundary", "specific_resistance_fOhm_m2": {"r²SCAN": 0.142, "PBEsol": 0.14, "LAK": 0.146}, "this_boundary's_over_that": {"r²SCAN": 13, "PBEsol": 14, "LAK": 12}}, "the_boundary": {"about": "In r²SCAN, for the clean boundary in the periodic bicrystal. A bond joins atoms within 3.9 Å. An atom is disturbed if its neighbours lie, as a root mean square, over a tenth of the shortest bond from their places in either grain.", "lattice_constants_A": [3.245, 3.245, 5.154], "energy_J_m2": 0.397, "excess_volume_A3_per_A2": -0.04, "repeat's_area_A2": 34.7, "the_boundary's_plane_is": "a glide plane", "disturbed_atoms_per_nm2": 11.5, "net_bonds_missing_per_nm2": -2.9, "shortest_distances_A": {"bicrystal": {"Zr–Zr": 2.96}, "bulk": {"Zr–Zr": 3.19}}}, "its_electrons": {"method": "r²SCAN", "percent_reflected_at_0.15_eV_below_the_Fermi_level_at_it_and_0.15_eV_above": [38, 47, 52]}, "structure": {"repeat_in_the_plane_A": [[3.2451, 0.0, 0.0], [-1.6225, 10.6842, 0.0]], "lower_crystal": {"fills_the_heights_below_A": 4.047, "vectors_A": [[-3.2451, 0.0, 0.0], [-1.6225, -10.6842, 0.0], [0.0, -4.9725, 1.3557]], "atoms_A": [["Zr", -1.217, -1.551, 5.967], ["Zr", 0.406, 1.182, 6.193]]}, "atoms_between_A": [["Zr", 2.033, 3.417, 4.612], ["Zr", 0.417, 6.144, 4.823], ["Zr", 0.396, 9.13, 5.964], ["Zr", 0.391, 1.173, 6.187], ["Zr", 0.427, 4.152, 7.336], ["Zr", 2.063, 6.878, 7.527], ["Zr", -1.247, 9.851, 8.674], ["Zr", 1.984, 1.9, 8.884], ["Zr", 2.073, 4.893, 10.049], ["Zr", 0.487, 7.584, 10.215], ["Zr", 0.292, 10.633, 11.371], ["Zr", 0.265, 2.63, 11.558], ["Zr", -0.858, 8.324, 12.827], ["Zr", 0.758, 5.637, 12.863], ["Zr", 3.191, 0.295, 14.169], ["Zr", 1.576, 2.982, 14.206], ["Zr", 1.076, 7.972, 15.474], ["Zr", -0.519, 5.29, 15.661], ["Zr", -0.324, 2.242, 16.817], ["Zr", -0.361, 10.235, 16.983], ["Zr", -0.45, 7.242, 18.148], ["Zr", 1.187, 4.509, 18.359], ["Zr", 1.252, 1.536, 19.506], ["Zr", 1.239, 9.494, 19.696], ["Zr", 1.202, 6.515, 20.845], ["Zr", -0.415, 3.788, 21.069], ["Zr", 2.85, 0.802, 22.209], ["Zr", -0.401, 8.759, 22.42]], "upper_crystal": {"fills_the_heights_above_A": 22.985, "vectors_A": [[3.2451, 0.0, 0.0], [1.6225, 10.6842, 0.0], [0.0, 4.9725, 1.3557]], "atoms_A": [["Zr", 2.839, 12.235, 19.483], ["Zr", 1.217, 9.503, 19.709]]}}, "run_times": ["r²SCAN relaxation between two leads, in our DFT code (48 atoms): 97 s on 16 vCPUs (Intel Xeon 6975P-C).", "r²SCAN transmission in our DFT code (72 atoms): 3,143 s on 16 vCPUs (AMD EPYC 9755).", "PBEsol transmission in our DFT code (72 atoms): 2,579 s on 16 vCPUs (Intel Xeon 6975P-C).", "LAK transmission in our DFT code (72 atoms): 3,998 s on 16 vCPUs (Intel Xeon)."]}